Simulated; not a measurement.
{"formula": "Cu2(SeO3)2·H2O", "space_group": "P2_1/c", "property": "band gap", "method": {"name": "HSE06, without phonons or spin–orbit coupling", "program": "dft", "known_error": "In our tests on nine magnetic oxides of copper, HSE06's gap was always wider than the measured one, by 1.4 eV on average."}, "notes": ["The least direct gap is taken within one spin.", "Excitations within a partly filled d shell can absorb light far below this gap.", "Coordinates of k are in the reciprocal axes of the conventional cell.", "The remaining notes are on the crystal's structure and ground state.", "r²SCAN binds monovalent Cu in oxides too weakly against divalent Cu and the metal, by about 0.1 eV for each Cu atom in our test against measurement. So it makes Cu₂O unstable against CuO and Cu, though the real one is stable.", "r²SCAN can choose the wrong magnetic order, or give one to a crystal that really has none."], "caution": "The crystal's structure or ground state is in some doubt; see the notes after the results.", "structure": {"cell": {"a": 8.442, "b": 7.461, "c": 10.501, "beta": 111.07}, "sites": [["Cu", "4e", 0.075, 0.1995, 0.0234], ["Cu", "4e", 0.3441, 0.2059, 0.3911], ["H", "4e", 0.1679, 0.5817, 0.105], ["H", "4e", 0.2733, 0.7547, 0.0787], ["Se", "4e", 0.0589, 0.5989, 0.7855], ["Se", "4e", 0.4858, 0.0612, 0.1686], ["O", "4e", 0.0299, 0.0193, 0.8788], ["O", "4e", 0.1214, 0.1248, 0.6729], ["O", "4e", 0.1284, 0.1, 0.3691], ["O", "4e", 0.1616, 0.6976, 0.0589], ["O", "4e", 0.3221, 0.1805, 0.0518], ["O", "4e", 0.3964, 0.0192, 0.2861], ["O", "4e", 0.4594, 0.648, 0.5953]], "relaxed_in": "r²SCAN", "starting_structure": "a measured one from the Crystallography Open Database"}, "values": {"band_gap_eV": 3.66, "gap_type": "indirect, but nearly direct", "valence_top_at": "zone-boundary point k = (0, 0.5, 0)", "conduction_bottom_at": "zone-boundary point k = (0.5, 0, 0)", "least_direct_gap_eV": 3.68, "least_direct_gap_at": "zone-boundary point k = (0.5, 0, 0)", "sizes_of_the_largest_moments_within_atomic_spheres_μB": {"Cu": 0.78}}, "ground_state": {"method": "r²SCAN", "program": "dft", "energy_above_hull_meV_per_atom": 1, "band_gap_eV": 1.1, "magnetic_order": "ferrimagnetic", "kind_of_order_is_decided_in_this_method": false}, "notes_on_the_results": {"notes": ["Both edges belong to the minority spin.", "The remaining notes are on the crystal's structure and ground state.", "The magnetic order is undecided, since the lowest states are too close to rank with confidence.", "The gap depends on the order: in r²SCAN and on the same k-points, another state, with opposed spins and no net moment, has a gap that is 0.18 eV wider."]}, "run_times": {"this_property": ["HSE06 single point with band energies (52 atoms, 18 k-points, bands at 7 k-points, spin-polarised): 3.0 min on 32 vCPUs (AMD EPYC)."]}}